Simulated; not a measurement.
{"material": "amorphous Sb₁₇As₁₁Se₆₁S₁₁", "family": "infrared chalcogenide glasses", "design": {"base": "Se", "second": "Sb", "second_percent": 17, "third": "S", "third_percent": 11, "fourth": "As", "fourth_percent": 11}, "nominal_atomic_percent": {"As": 11.0, "S": 11.0, "Sb": 17.0, "Se": 61.0}, "method": "One cell of this glass. A learned potential (a NEP) made a melt of about 100 atoms at 1400 K. The DFT code then cooled it on r²SCAN+rVV10's own forces, from 1200 to 300 K at 14 K/ps under 0.3 GPa, at Γ, with large-core PAW datasets, a cutoff of 300 eV, a smearing of 0.15 eV, steps of 7 fs and a loose convergence of the electrons. It then relaxed the atoms and the volume at 0 K, with its usual datasets. One cell's values scatter about the glass's. The load was chosen to bring six trial glasses near their measured densities when a learned potential cooled them. So fast a quench leaves more disorder than a real glass has, and the composition may really crystallise or unmix. The DFT code calculated the cells in r²SCAN+rVV10 at Γ, without spin. A cell counts as relaxed if no force is over 0.15 eV/Å. A learned potential proposes how the ions follow a strain or a field, and directions in which it slides are pinned. That can leave one cell's modulus a fifth too high. The moduli are Voigt's averages, an upper bound. Neighbours are counted within 0.4 Å of the sum of their covalent radii but not across four-membered rings, and their means are over the atoms. The mean bond length averages each kind of bond's median. The formation energy is from the elements' crystals, in the same build and at the same cutoff but on their own k-meshes, with no correction. The electrons' responses are plain r²SCAN's. ε∞ and the Born charges are by perturbation theory, on a shifted 2×2×2 mesh. The spectrum is the DFT code's, of independent electrons on a 2×2×2 mesh, with the empty bands raised by HSE06's shift. Tauc's line is fitted where α is 100,000 to 400,000 per cm. The index is at 1550 nm, from that spectrum alone. The index leaves out the defects' absorption, below the Tauc gap or under 0.25 eV in r²SCAN. From that cut up to the foot of the range of Tauc's fit, or to 0.2 eV above the cut if that is higher, ε₂ is capped by a curve of Tauc's form, (1 − cut/E)², which is scaled to meet the spectrum there, so that ε₂ falls to zero with no step. That shape is a choice. The cut, and the share of ε₂ that the cap keeps, are the whole glass's. A nearly gapless cell's index can be a fifth from the others'. In plain r²SCAN this cell's gap is 1.47 eV at Γ, but 1.34 eV on the spectrum's mesh, so a gap at Γ overstates its band gap.", "check_against_measurements": "None of these values has been checked against measurements.", "atoms_in_the_cell": {"As": 11, "S": 11, "Sb": 17, "Se": 61}, "density_g_per_cm3": 4.405, "youngs_modulus_gpa": null, "mean_coordination": 2.28, "mean_bond_length_angstrom": 2.464, "formation_energy_ev_per_atom": -0.061, "static_dielectric_constant": 11.032, "refractive_index": 2.742, "tauc_gap_ev": 1.694, "bulk_modulus_gpa": null, "shear_modulus_gpa": null, "electronic_dielectric_constant": 7.635, "hse06_gap_between_levels_at_gamma_ev": 1.944, "failures": [], "structure_relaxed_by_dft": {"cubic_cell_side_angstrom": 14.486, "positions_angstrom": {"As": [[3.718, 10.461, 3.276], [9.488, 6.57, 2.874], [13.746, 7.805, 12.199], [5.851, 12.993, 2.019], [3.053, 6.433, 1.726], [5.523, 1.872, 11.394], [7.229, 4.682, 5.891], [1.963, 1.432, 7.546], [1.712, 8.123, 10.859], [12.945, 11.347, 7.352], [8.262, 12.524, 13.508]], "S": [[9.679, 10.624, 7.533], [6.314, 8.27, 13.766], [5.345, 4.856, 7.13], [2.724, 13.11, 8.649], [5.451, 7.278, 10.318], [1.662, 4.636, 1.797], [7.813, 2.802, 7.028], [7.327, 0.425, 11.477], [5.265, 0.459, 2.985], [4.835, 1.425, 9.297], [10.831, 0.885, 11.872]], "Sb": [[11.361, 2.908, 2.078], [11.1, 10.562, 0.264], [5.069, 6.521, 12.611], [2.796, 12.613, 0.708], [13.445, 12.304, 3.308], [10.927, 5.42, 13.7], [2.251, 10.09, 8.069], [3.276, 6.218, 9.8], [11.498, 0.232, 7.373], [7.97, 8.387, 5.597], [14.016, 2.04, 9.901], [1.621, 13.097, 10.909], [13.47, 13.754, 13.611], [4.973, 13.467, 9.626], [9.123, 1.637, 10.241], [3.738, 3.748, 5.572], [12.725, 8.466, 3.857]], "Se": [[3.79, 1.167, 6.007], [1.434, 7.93, 13.242], [13.784, 10.017, 2.06], [8.703, 6.268, 6.954], [2.411, 7.443, 7.707], [9.692, 2.445, 5.916], [7.653, 12.098, 3.483], [6.688, 11.262, 12.067], [11.136, 7.392, 10.254], [3.687, 7.05, 3.991], [2.147, 8.82, 4.165], [13.204, 14.185, 9.325], [3.603, 10.169, 0.856], [1.364, 1.19, 11.495], [0.116, 1.002, 5.944], [13.488, 2.668, 0.546], [12.206, 5.202, 4.67], [9.458, 1.842, 0.641], [7.857, 3.045, 1.879], [5.778, 10.434, 7.748], [9.623, 6.068, 11.481], [0.037, 11.221, 5.565], [7.074, 1.608, 3.578], [12.391, 7.497, 14.188], [12.751, 5.967, 9.344], [11.11, 12.126, 4.54], [5.504, 8.487, 6.485], [11.808, 10.714, 12.148], [0.092, 0.66, 1.02], [2.055, 3.854, 7.538], [0.659, 11.775, 13.948], [2.33, 12.446, 3.328], [12.066, 2.704, 11.589], [14.261, 4.696, 5.699], [5.23, 12.284, 6.365], [6.989, 4.686, 12.716], [0.441, 2.782, 4.47], [8.493, 10.854, 0.699], [9.978, 13.998, 3.628], [13.924, 5.484, 11.35], [11.589, 13.068, 0.807], [3.948, 13.434, 12.07], [12.844, 6.194, 2.591], [7.255, 13.157, 5.563], [6.48, 3.897, 10.559], [2.95, 2.838, 2.001], [8.918, 6.448, 0.535], [10.238, 8.876, 3.132], [5.185, 5.286, 1.37], [7.203, 7.222, 3.388], [11.463, 9.398, 7.094], [10.565, 12.131, 10.711], [3.078, 10.063, 10.541], [7.626, 9.133, 12.211], [11.329, 2.829, 7.59], [6.823, 14.097, 0.148], [14.316, 10.42, 9.082], [4.396, 3.371, 0.249], [11.858, 1.051, 3.828], [9.245, 14.13, 8.588], [9.078, 10.62, 9.654]]}}, "notes_on_the_results": {"why_null": "Values of youngs_modulus_gpa, bulk_modulus_gpa and shear_modulus_gpa that aren't known to be sound are left out."}, "run_times": ["melt and quench on a learned NEP in LAMMPS, and an anneal on PET-MAD-S 1.6, of which only 4 hot melts are used here, 6 runs (100 atoms): 924 to 1,544 s each on 4 vCPUs (AMD EPYC).", "r²SCAN+rVV10 dynamics in the DFT code, for one of a quench's four stages, 16 runs (100 atoms): 239 to 354 s each on one H100.", "r²SCAN+rVV10 relaxation, 4 runs (100 atoms): 127 to 510 s each on 8 vCPUs (Intel Xeon).", "r²SCAN optical spectrum and HSE06 levels in the DFT code, 4 runs (100 atoms): 151 to 592 s each on 16 vCPUs (Intel Xeon).", "r²SCAN+rVV10 elastic constants in the DFT code, with the ions' moves proposed by the learned potential PET-MAD-S 1.6, 4 runs (100 atoms): 202 to 430 s each on 16 vCPUs (AMD EPYC, Intel Xeon).", "r²SCAN response to a field in the DFT code, 4 runs (100 atoms): 21 to 27 s each on one H100.", "r²SCAN+rVV10 force constants in the DFT code, along moves proposed by the learned potential PET-MAD-S 1.6, 4 runs (100 atoms): 184 to 397 s each on 16 vCPUs (AMD EPYC, Intel Xeon)."]}